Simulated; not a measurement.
{"material": "β-AlGaO₃/β-Al₀.₅Ga₁.₅O₃ on β-Al₀.₅Ga₁.₅O₃(−201)", "family": "junctions of β-Ga₂O₃'s alloys", "design": {"substrate": "beta-Al0.5Ga1.5O3", "face": "-201", "first": "beta-AlGaO3", "second": "beta-Al0.5Ga1.5O3"}, "junction": "β-AlGaO₃/β-Al₀.₅Ga₁.₅O₃ on β-Al₀.₅Ga₁.₅O₃(−201)", "structure": "β-gallia", "substrate": "β-Al₀.₅Ga₁.₅O₃", "face": "(−201)", "method": {"program": "dft", "version": "0.2.0 for most permittivities and relaxations of superlattices", "settings": "PAW at 520 eV. Each layer is relaxed in r²SCAN as a strained bulk crystal. Its band edges are those of a dielectric-dependent hybrid, which is PBE0 with its share of exact exchange set once to the inverse of the layer's electronic permittivity in r²SCAN. r²SCAN adds the shifts from a finer k-mesh and from spin–orbit coupling. The potentials at the atoms of an r²SCAN superlattice line up the two layers, whose middles are held while the interfaces relax, and the barriers are the mean of its two interfaces'."}, "check_against_measurements": {"summary": "The barrier for electrons was compared with 10 measured junctions of β-(Al,Ga)₂O₃ on β-Ga₂O₃ (Bhuiyan et al., 2020, 2021 and 2023; Wakabayashi et al., 2018), each a valence offset from photoemission plus measured gaps, with up to 52% Al, which was rounded to eighths. Its mean error was 0.07 eV in a value and 0.12 eV in a change between two junctions, but nine of the ten come from one laboratory and are uncertain by 0.15 to 0.2 eV, and four are on (100), which isn't offered here since its calculated value depends by up to 0.2 eV on where the alloy's cell is cut. The barrier for holes, on which the type of alignment rests, failed its check, and the face's effect, alloys with In or more Al, other substrates and the gaps are unchecked.", "properties": {"barrier for electrons": {"bar": "met", "least_change_taken_as_resolved": "0.2 eV"}}, "failed": {"barrier for holes": "an error in a change of 0.133 eV, against a bar of 0.06 and 0.125 for predicting no change"}}, "warnings": "An alloy is one small ordered cell, the interfaces are undoped, and the atoms don't vibrate. Whether a layer could be grown, or would relax its strain, separate or take another structure, is untested.", "definitions": "The barrier for electrons is the second layer's conduction edge less the first's, and that for holes is the first's valence edge less the second's. Of the four methods, the last is the result, and the only one that the check against measurements speaks of. The substrate only sets the lattice in the plane. Strain is positive under tension, against a lattice that in an alloy is interpolated linearly between calculated ones.", "barriers_from_the_first_layer_into_the_second_eV": {"r²SCAN": {"electrons": -0.46, "holes": -0.031}, "HSE06": {"electrons": -0.437, "holes": -0.048}, "dielectric-dependent hybrid": {"electrons": -0.506, "holes": -0.167}, "that hybrid with spin–orbit coupling": {"electrons": -0.506, "holes": -0.166}}, "calculated_alignment": "straddling (type I)", "layers": [{"material": "β-AlGaO₃", "is_an_ordered_model_of_an_alloy": true, "strains_along_the_cell_vectors_in_the_plane_percent": [0.94, 1.11], "principal_strains_in_the_plane_percent": [0.94, 1.11], "strain_along_the_growth_percent": -0.8, "mean_bonds_A": {"Al–O": 1.943, "Ga–O in tetrahedra": 1.848}, "electronic_permittivity_r2scan": 3.36, "share_of_exact_exchange": 0.298, "orbitals_of_the_edges_r2scan": {"valence": {"O 2p": 0.979, "Ga 4p": 0.008}, "conduction": {"O 2s": 0.309, "O 2p": 0.056, "Al 3s": 0.206, "Ga 4s": 0.424}}, "gap_eV": {"r²SCAN": 3.861, "HSE06": 4.988, "dielectric-dependent hybrid": 6.225, "that hybrid with spin–orbit coupling": 6.225}, "structure_before_relaxing_A": {"symbols": ["O", "O", "O", "O", "O", "O", "O", "O", "O", "O", "O", "O", "Al", "Al", "Al", "Al", "Ga", "Ga", "Ga", "Ga"], "cell": [[14.598322, 0.0, 0.0], [0.0, 3.007, 0.0], [3.3504, 0.0, 4.585538]], "positions": [[3.252547, 0.0, 0.995062], [10.551708, 1.5035, 0.995062], [12.926687, 0.0, 1.008818], [5.627526, 1.5035, 1.008818], [8.128624, 0.0, 1.215168], [15.427785, 1.5035, 1.215168], [9.820098, 0.0, 3.37037], [2.520937, 1.5035, 3.37037], [5.022035, 0.0, 3.57672], [12.321196, 1.5035, 3.57672], [14.696176, 0.0, 3.590476], [7.397015, 1.5035, 3.590476], [4.983532, 0.0, 0.027513], [12.282693, 1.5035, 0.027513], [12.96519, 0.0, 4.558025], [5.666029, 1.5035, 4.558025], [14.574377, 0.0, 1.765432], [7.275216, 1.5035, 1.765432], [3.374345, 0.0, 2.820106], [10.673506, 1.5035, 2.820106]]}, "structure_after_relaxing_A": {"symbols": ["O", "O", "O", "O", "O", "O", "O", "O", "O", "O", "O", "O", "Al", "Al", "Al", "Al", "Ga", "Ga", "Ga", "Ga"], "cell": [[14.598322, 0.0, 0.0], [0.0, 3.007, 0.0], [3.418904, 0.0, 4.57688]], "positions": [[3.287541, -0.0, 0.971517], [10.586702, 1.5035, 0.971517], [12.92824, -0.0, 0.960839], [5.629079, 1.5035, 0.960839], [8.19421, -0.0, 1.172002], [15.493371, 1.5035, 1.172002], [9.823016, 0.0, 3.404878], [2.523855, 1.5035, 3.404878], [5.088986, 0.0, 3.616041], [12.388147, 1.5035, 3.616041], [14.729685, -0.0, 3.605362], [7.430524, 1.5035, 3.605362], [4.963296, -0.0, 0.013621], [12.262457, 1.5035, 0.013621], [13.05393, -0.0, 4.563259], [5.754769, 1.5035, 4.563259], [14.593351, -0.0, 1.737462], [7.29419, 1.5035, 1.737462], [3.423875, -0.0, 2.839418], [10.723036, 1.5035, 2.839418]]}}, {"material": "β-Al₀.₅Ga₁.₅O₃", "is_an_ordered_model_of_an_alloy": true, "strains_along_the_cell_vectors_in_the_plane_percent": [0.0, 0.0], "principal_strains_in_the_plane_percent": [0.0, 0.0], "strain_along_the_growth_percent": -0.04, "mean_bonds_A": {"Al–O": 1.941, "Ga–O": 1.99, "Ga–O in tetrahedra": 1.843}, "electronic_permittivity_r2scan": 3.56, "share_of_exact_exchange": 0.281, "orbitals_of_the_edges_r2scan": {"valence": {"O 2p": 0.984, "Ga 3d": 0.011}, "conduction": {"O 2s": 0.307, "O 2p": 0.046, "Al 3s": 0.075, "Ga 4s": 0.559, "Ga 4p": 0.012}}, "gap_eV": {"r²SCAN": 3.37, "HSE06": 4.502, "dielectric-dependent hybrid": 5.553, "that hybrid with spin–orbit coupling": 5.554}, "structure_before_relaxing_A": {"symbols": ["O", "O", "O", "O", "O", "O", "O", "O", "O", "O", "O", "O", "Al", "Ga", "Al", "Ga", "Ga", "Ga", "Ga", "Ga"], "cell": [[14.598322, 0.0, 0.0], [0.0, 3.007, 0.0], [3.398324, 0.0, 4.651937]], "positions": [[3.262946, 0.0, 1.00947], [10.562107, 1.5035, 1.00947], [12.93723, 0.0, 1.023426], [5.638069, 1.5035, 1.023426], [8.141324, 0.0, 1.232763], [15.440485, 1.5035, 1.232763], [9.855323, 0.0, 3.419173], [2.556162, 1.5035, 3.419173], [5.059416, 0.0, 3.62851], [12.358577, 1.5035, 3.62851], [14.7337, 0.0, 3.642466], [7.434539, 1.5035, 3.642466], [4.983819, 0.0, 0.027912], [12.28298, 1.5035, 0.027912], [13.012827, 0.0, 4.624025], [5.713666, 1.5035, 4.624025], [14.592828, 0.0, 1.790996], [7.293667, 1.5035, 1.790996], [3.403818, 0.0, 2.860941], [10.702979, 1.5035, 2.860941]]}, "structure_after_relaxing_A": {"symbols": ["O", "O", "O", "O", "O", "O", "O", "O", "O", "O", "O", "O", "Al", "Ga", "Al", "Ga", "Ga", "Ga", "Ga", "Ga"], "cell": [[14.598322, 0.0, 0.0], [0.0, 3.007, 0.0], [3.409314, 0.0, 4.650172]], "positions": [[3.338374, 0.0, 0.98453], [10.512331, 1.5035, 1.007306], [12.917642, -0.0, 1.042019], [5.651701, 1.5035, 0.962062], [8.175895, 0.0, 1.195284], [15.456874, 1.5035, 1.225825], [9.831742, -0.0, 3.454888], [2.550763, 1.5035, 3.424346], [5.089994, 0.0, 3.608153], [12.355935, 1.5035, 3.68811], [14.669262, -0.0, 3.665642], [7.495305, 1.5035, 3.642866], [5.008278, 0.0, 0.000463], [12.252828, 1.5035, 0.022596], [12.999359, -0.0, 4.649708], [5.754809, 1.5035, 4.627576], [14.579031, -0.0, 1.806134], [7.297231, 1.5035, 1.777911], [3.428606, 0.0, 2.844038], [10.710405, 1.5035, 2.872261]]}}], "superlattice": {"thicknesses_A": {"β-Al₀.₅Ga₁.₅O₃": 14.0, "β-AlGaO₃": 13.7}, "atoms_held": [1, 4, 7, 10, 13, 16, 19, 22, 25, 28, 31, 34, 37, 40, 43, 46, 49, 52, 55, 58, 61, 64, 67, 70, 73, 76, 79, 82, 85, 88, 91, 94, 97, 100, 103, 106, 109, 112, 115, 118], "structure_before_relaxing_A": {"symbols": ["O", "O", "O", "O", "O", "O", "O", "O", "O", "O", "O", "O", "O", "O", "O", "O", "O", "O", "O", "O", "O", "O", "O", "O", "O", "O", "O", "O", "O", "O", "O", "O", "O", "O", "O", "O", "Al", "Al", "Al", "Ga", "Ga", "Ga", "Al", "Al", "Al", "Ga", "Ga", "Ga", "Ga", "Ga", "Ga", "Ga", "Ga", "Ga", "Ga", "Ga", "Ga", "Ga", "Ga", "Ga", "O", "O", "O", "O", "O", "O", "O", "O", "O", "O", "O", "O", "O", "O", "O", "O", "O", "O", "O", "O", "O", "O", "O", "O", "O", "O", "O", "O", "O", "O", "O", "O", "O", "O", "O", "O", "Al", "Al", "Al", "Al", "Al", "Al", "Al", "Al", "Al", "Al", "Al", "Al", "Ga", "Ga", "Ga", "Ga", "Ga", "Ga", "Ga", "Ga", "Ga", "Ga", "Ga", "Ga"], "cell": [[14.598322, 0.0, 0.0], [0.0, 3.007, 0.0], [5.886332, 0.0, 27.681156]], "positions": [[3.338374, 0.0, 0.98453], [6.747688, 0.0, 5.634702], [10.157002, 0.0, 10.284874], [10.512331, 1.5035, 1.007306], [13.921645, 1.5035, 5.657478], [2.732637, 1.5035, 10.30765], [12.917642, 0.0, 1.042019], [1.728634, 0.0, 5.692191], [5.137948, 0.0, 10.342363], [5.651701, 1.5035, 0.962062], [9.061015, 1.5035, 5.612234], [12.470329, 1.5035, 10.262406], [8.175895, 0.0, 1.195284], [11.585209, 0.0, 5.845456], [14.994523, 0.0, 10.495628], [0.858552, 1.5035, 1.225825], [4.267866, 1.5035, 5.875997], [7.67718, 1.5035, 10.526169], [9.831742, 0.0, 3.454888], [13.241056, 0.0, 8.10506], [16.65037, 0.0, 12.755232], [2.550763, 1.5035, 3.424346], [5.960077, 1.5035, 8.074518], [9.369391, 1.5035, 12.72469], [5.089994, 0.0, 3.608153], [8.499308, 0.0, 8.258325], [11.908622, 0.0, 12.908497], [12.355935, 1.5035, 3.68811], [15.765249, 1.5035, 8.338282], [4.576241, 1.5035, 12.988454], [14.669262, 0.0, 3.665642], [3.480254, 0.0, 8.315814], [6.889568, 0.0, 12.965986], [7.495305, 1.5035, 3.642866], [10.904619, 1.5035, 8.293038], [14.313933, 1.5035, 12.94321], [5.008278, 0.0, 0.000463], [8.417592, 0.0, 4.650635], [11.826906, 0.0, 9.300807], [12.252828, 1.5035, 0.022596], [1.06382, 1.5035, 4.672768], [4.473134, 1.5035, 9.32294], [12.999359, 0.0, 4.649708], [16.408673, 0.0, 9.29988], [5.219665, 0.0, 13.950052], [5.754809, 1.5035, 4.627576], [9.164123, 1.5035, 9.277748], [12.573437, 1.5035, 13.92792], [14.579031, 0.0, 1.806134], [3.390023, 0.0, 6.456306], [6.799337, 0.0, 11.106478], [7.297231, 1.5035, 1.777911], [10.706545, 1.5035, 6.428083], [14.115859, 1.5035, 11.078255], [3.428606, 0.0, 2.844038], [6.83792, 0.0, 7.49421], [10.247234, 0.0, 12.144382], [10.710405, 1.5035, 2.872261], [14.119719, 1.5035, 7.522433], [2.930711, 1.5035, 12.172605], [13.515483, 0.0, 14.922033], [16.934387, 0.0, 19.498913], [5.754969, 0.0, 24.075793], [6.216322, 1.5035, 14.922033], [9.635226, 1.5035, 19.498913], [13.05413, 1.5035, 24.075793], [8.55786, 0.0, 14.911355], [11.976764, 0.0, 19.488235], [15.395668, 0.0, 24.065115], [15.857021, 1.5035, 14.911355], [4.677603, 1.5035, 19.488235], [8.096507, 1.5035, 24.065115], [3.82383, 0.0, 15.122518], [7.242734, 0.0, 19.699398], [10.661638, 0.0, 24.276278], [11.122991, 1.5035, 15.122518], [14.541895, 1.5035, 19.699398], [17.960799, 1.5035, 24.276278], [5.452636, 0.0, 17.355394], [8.87154, 0.0, 21.932274], [12.290444, 0.0, 26.509154], [12.751797, 1.5035, 17.355394], [16.170701, 1.5035, 21.932274], [19.589605, 1.5035, 26.509154], [15.316928, 0.0, 17.566557], [18.735832, 0.0, 22.143437], [7.556414, 0.0, 26.720317], [8.017767, 1.5035, 17.566557], [11.436671, 1.5035, 22.143437], [14.855575, 1.5035, 26.720317], [10.359305, 0.0, 17.555878], [13.778209, 0.0, 22.132758], [17.197113, 0.0, 26.709638], [17.658466, 1.5035, 17.555878], [6.479048, 1.5035, 22.132758], [9.897952, 1.5035, 26.709638], [15.191238, 0.0, 13.964137], [4.01182, 0.0, 18.541017], [7.430724, 0.0, 23.117897], [7.892077, 1.5035, 13.964137], [11.310981, 1.5035, 18.541017], [14.729885, 1.5035, 23.117897], [8.68355, 0.0, 18.513775], [12.102454, 0.0, 23.090655], [15.521358, 0.0, 27.667535], [15.982711, 1.5035, 18.513775], [19.401615, 1.5035, 23.090655], [8.222197, 1.5035, 27.667535], [10.222971, 0.0, 15.687978], [13.641875, 0.0, 20.264858], [17.060779, 0.0, 24.841738], [17.522132, 1.5035, 15.687978], [6.342714, 1.5035, 20.264858], [9.761618, 1.5035, 24.841738], [13.651817, 0.0, 16.789934], [17.070721, 0.0, 21.366814], [5.891303, 0.0, 25.943694], [6.352656, 1.5035, 16.789934], [9.77156, 1.5035, 21.366814], [13.190464, 1.5035, 25.943694]]}, "structure_after_relaxing_A": {"symbols": ["O", "O", "O", "O", "O", "O", "O", "O", "O", "O", "O", "O", "O", "O", "O", "O", "O", "O", "O", "O", "O", "O", "O", "O", "O", "O", "O", "O", "O", "O", "O", "O", "O", "O", "O", "O", "Al", "Al", "Al", "Ga", "Ga", "Ga", "Al", "Al", "Al", "Ga", "Ga", "Ga", "Ga", "Ga", "Ga", "Ga", "Ga", "Ga", "Ga", "Ga", "Ga", "Ga", "Ga", "Ga", "O", "O", "O", "O", "O", "O", "O", "O", "O", "O", "O", "O", "O", "O", "O", "O", "O", "O", "O", "O", "O", "O", "O", "O", "O", "O", "O", "O", "O", "O", "O", "O", "O", "O", "O", "O", "Al", "Al", "Al", "Al", "Al", "Al", "Al", "Al", "Al", "Al", "Al", "Al", "Ga", "Ga", "Ga", "Ga", "Ga", "Ga", "Ga", "Ga", "Ga", "Ga", "Ga", "Ga"], "cell": [[14.598322, 0.0, 0.0], [0.0, 3.007, 0.0], [5.886332, 0.0, 27.681156]], "positions": [[3.288704, -0.0, 0.982554], [6.747688, 0.0, 5.634702], [10.150338, 0.0, 10.294788], [10.516143, 1.5035, 1.018085], [13.921645, 1.5035, 5.657478], [2.734461, 1.5035, 10.305144], [12.938745, -0.0, 1.054114], [1.728634, 0.0, 5.692191], [5.138961, -0.0, 10.345391], [5.623542, 1.5035, 0.983473], [9.061015, 1.5035, 5.612234], [12.470366, 1.5035, 10.256919], [8.162446, -0.0, 1.19921], [11.585209, 0.0, 5.845456], [14.996758, -0.0, 10.494696], [0.911736, 1.5035, 1.208779], [4.267866, 1.5035, 5.875997], [7.672082, 1.5035, 10.517078], [9.829507, 0.0, 3.455819], [13.241056, 0.0, 8.10506], [16.663818, 0.0, 12.751306], [2.55586, 1.5035, 3.433437], [5.960077, 1.5035, 8.074518], [9.316206, 1.5035, 12.741737], [5.088981, 0.0, 3.605125], [8.499308, 0.0, 8.258325], [11.887519, 0.0, 12.896402], [12.355898, 1.5035, 3.693597], [15.765249, 1.5035, 8.338282], [4.6044, 1.5035, 12.967042], [14.675926, -0.0, 3.655728], [3.480254, 0.0, 8.315814], [6.939238, 0.0, 12.967962], [7.493481, 1.5035, 3.645372], [10.904619, 1.5035, 8.293038], [14.310121, 1.5035, 12.932431], [4.969689, -0.0, 0.029337], [8.417592, 0.0, 4.650635], [11.824463, -0.0, 9.30315], [12.260922, 1.5035, 0.035908], [1.06382, 1.5035, 4.672768], [4.475242, 1.5035, 9.322296], [13.001801, 0.0, 4.647366], [16.408673, 0.0, 9.29988], [5.258253, 0.0, 13.921179], [5.7527, 1.5035, 4.62822], [9.164123, 1.5035, 9.277748], [12.565342, 1.5035, 13.914608], [14.61781, 0.0, 1.78955], [3.390023, 0.0, 6.456306], [6.80316, -0.0, 11.107429], [7.283462, 1.5035, 1.783654], [10.706545, 1.5035, 6.428083], [14.114339, 1.5035, 11.068109], [3.424783, 0.0, 2.843087], [6.83792, 0.0, 7.49421], [10.208454, -0.0, 12.160966], [10.711925, 1.5035, 2.882407], [14.119719, 1.5035, 7.522433], [2.94448, 1.5035, 12.166862], [13.566575, -0.0, 14.924802], [16.934387, 0.0, 19.498913], [5.759803, -0.0, 24.067301], [6.212019, 1.5035, 14.910812], [9.635226, 1.5035, 19.498913], [13.05128, 1.5035, 24.078015], [8.539238, -0.0, 14.896152], [11.976764, 0.0, 19.488235], [15.393391, -0.0, 24.062136], [15.885835, 1.5035, 14.890176], [4.677603, 1.5035, 19.488235], [8.095365, 1.5035, 24.070988], [3.837184, -0.0, 15.119285], [7.242734, 0.0, 19.699398], [10.657943, 0.0, 24.276098], [11.069423, 1.5035, 15.138537], [14.541895, 1.5035, 19.699398], [17.963727, 1.5035, 24.283272], [5.456331, -0.0, 17.355574], [8.87154, 0.0, 21.932274], [12.27709, 0.0, 26.512387], [12.748869, 1.5035, 17.348399], [16.170701, 1.5035, 21.932274], [19.643173, 1.5035, 26.493135], [15.319205, 0.0, 17.569536], [18.735832, 0.0, 22.143437], [7.575037, 0.0, 26.735519], [8.018909, 1.5035, 17.560684], [11.436671, 1.5035, 22.143437], [14.826761, 1.5035, 26.741496], [10.354471, 0.0, 17.564371], [13.778209, 0.0, 22.132758], [17.146021, 0.0, 26.70687], [17.661316, 1.5035, 17.553657], [6.479048, 1.5035, 22.132758], [9.902255, 1.5035, 26.72086], [15.230842, -0.0, 13.934952], [4.01182, 0.0, 18.541017], [7.432869, -0.0, 23.114582], [7.882957, 1.5035, 13.949376], [11.310981, 1.5035, 18.541017], [14.727904, 1.5035, 23.118033], [8.681406, 0.0, 18.51709], [12.102454, 0.0, 23.090655], [15.481754, 0.0, 27.69672], [15.984693, 1.5035, 18.513639], [19.401615, 1.5035, 23.090655], [8.231318, 1.5035, 27.682296], [10.183644, 0.0, 15.704106], [13.641875, 0.0, 20.264858], [17.055742, 0.0, 24.840599], [17.535949, 1.5035, 15.683036], [6.342714, 1.5035, 20.264858], [9.76278, 1.5035, 24.852615], [13.656854, 0.0, 16.791073], [17.070721, 0.0, 21.366814], [5.93063, -0.0, 25.927565], [6.351494, 1.5035, 16.779057], [9.77156, 1.5035, 21.366814], [13.176647, 1.5035, 25.948636]]}}, "run_times": ["r²SCAN relaxation of a strained layer in the DFT code, 2 runs (20 atoms): 19 to 25 s each on 16 vCPUs (AMD EPYC, Intel Xeon).", "r²SCAN bands and permittivity of a strained layer in the DFT code, 2 runs (20 atoms): 44 to 104 s each on 16 vCPUs (AMD EPYC, Intel Xeon).", "r²SCAN, HSE06, dielectric-dependent hybrid and spin–orbit levels of a strained layer in the DFT code, 2 runs (20 atoms): 32 to 35 s each on 16 vCPUs (AMD EPYC).", "r²SCAN relaxation of the superlattice (120 atoms): 48 s on 16 vCPUs (Intel Xeon)."]}